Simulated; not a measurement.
{"material": "amorphous La₅₃Si₂₆Al₂₁ oxide", "nominal_atomic_percent": {"Al": 7.98, "La": 20.15, "O": 61.98, "Si": 9.89}, "how_its_cells_were_made": "The learned potential PET-MAD-S 1.6 cooled 6 melts of about 100 atoms (starting temperature 3800 to 4300 K) at 84 to 95 K/ps, with its pressure corrected to DFT's, to 45% of their starting temperature, and then to 300 K in a few ps. VASP, in r²SCAN+rVV10 without spin, then relaxed each glass's atoms and volume at 0 K. Springs kept the hot anions from pairing. So fast a quench leaves more disorder than a real glass has, and the composition may really crystallise or unmix.", "cell": "Number 5 of 6. One cell's values scatter about the glass's.", "atoms_in_the_cell": {"Al": 8, "La": 20, "O": 60, "Si": 9}, "structure": {"method": "A learned potential's quench, last relaxed in r²SCAN+rVV10 by our DFT code.", "cubic_cell_side_angstrom": 11.211, "positions_angstrom": {"Al": [[4.14, 0.74, 8.48], [3.93, 5.78, 9.31], [10.52, 7.46, 1.3], [6.51, 2.3, 7.8], [7.44, 10.59, 9.54], [11.02, 4.51, 0.45], [6.0, 1.85, 10.8], [3.95, 3.55, 7.41]], "La": [[4.5, 7.04, 1.79], [2.34, 2.84, 10.72], [2.64, 10.58, 5.03], [6.82, 4.95, 11.12], [1.23, 2.46, 6.39], [6.7, 10.39, 6.02], [9.57, 3.37, 9.1], [5.33, 4.56, 4.68], [1.22, 5.44, 3.2], [8.86, 2.66, 4.66], [8.01, 10.25, 2.43], [8.14, 6.58, 3.56], [5.01, 8.47, 9.43], [3.76, 10.96, 0.69], [7.79, 6.82, 7.67], [0.23, 6.82, 9.2], [10.39, 8.69, 5.71], [10.72, 10.65, 10.8], [0.61, 1.32, 2.31], [2.96, 6.83, 6.54]], "O": [[2.23, 7.5, 2.59], [10.0, 10.99, 1.85], [8.62, 7.92, 1.48], [10.48, 6.66, 2.91], [5.62, 3.47, 6.87], [3.26, 1.93, 7.53], [3.09, 1.99, 1.79], [0.89, 9.51, 9.22], [4.17, 6.68, 4.42], [4.39, 8.83, 0.3], [6.47, 5.74, 2.05], [10.93, 4.8, 7.48], [9.99, 1.82, 11.1], [8.84, 0.29, 8.93], [1.4, 0.06, 7.09], [5.9, 8.4, 3.37], [9.36, 6.17, 5.72], [6.51, 6.81, 5.44], [5.24, 2.52, 3.27], [7.22, 7.39, 10.37], [9.89, 7.81, 7.8], [1.45, 0.71, 0.07], [4.16, 1.45, 10.09], [6.17, 0.1, 10.47], [8.31, 5.2, 9.08], [9.25, 4.17, 0.53], [5.73, 0.72, 7.7], [3.39, 10.33, 8.56], [7.44, 2.24, 0.73], [0.83, 9.19, 4.12], [9.18, 10.88, 6.32], [9.96, 7.95, 10.7], [5.63, 0.15, 2.15], [4.77, 8.83, 5.84], [0.37, 4.1, 10.05], [4.69, 6.06, 10.83], [7.56, 4.29, 4.4], [0.38, 8.89, 1.39], [5.05, 3.15, 0.61], [3.71, 4.51, 2.59], [0.76, 6.41, 5.59], [4.81, 0.31, 4.74], [0.82, 3.67, 1.59], [8.42, 9.0, 4.46], [10.95, 4.08, 4.94], [10.5, 1.77, 7.5], [8.22, 9.8, 10.95], [2.41, 10.24, 2.52], [2.57, 6.83, 8.93], [8.06, 1.95, 7.03], [5.05, 6.49, 8.1], [6.7, 2.81, 9.46], [0.24, 6.17, 0.53], [7.23, 0.84, 4.12], [3.12, 4.37, 6.11], [9.52, 2.4, 2.49], [3.54, 4.14, 9.0], [6.94, 9.41, 8.3], [1.88, 8.85, 6.84], [1.39, 1.29, 4.5]], "Si": [[1.82, 10.0, 8.01], [10.75, 5.38, 5.97], [9.0, 2.54, 0.96], [1.43, 8.93, 2.62], [8.4, 8.19, 11.08], [9.22, 0.8, 7.43], [5.37, 7.76, 4.76], [5.68, 0.94, 3.54], [4.25, 3.08, 2.04]]}}, "density": {"method": "The volume that VASP's r²SCAN+rVV10 gave after the learned potential's quench.", "known_error": "It was 4% from the measured density (root mean square) in 45 oxide glasses and dense films.", "g_per_cm3": 4.96}, "thermal_conductivity": {"method": "Calculated by the harmonic theory of Allen and Feldman, in r²SCAN+rVV10 without spin, by our plane-wave PAW DFT code. That relaxed the cell's atoms again at its volume, to 0.003 eV/Å, and found its force constants by perturbation theory, at 500 eV and Γ. They were interpolated to 4×4×4 wavevectors, with the long-ranged forces of the Born charges. A mode's diffusivity sums its couplings to the others by the heat flux, and we gave that sum's delta function a Gaussian's standard deviation of 1.1 meV, which is four spacings of the lower half of the modes. The modes have Bose–Einstein statistics, and the structure is frozen at every temperature. Anharmonicity, the long free paths of sound waves, any electrons' heat and a film's interfaces are left out.", "known_error": "It usually reads low, and it failed its check on films. For about 55 bulk oxide glasses at room temperature, it gave a median 0.8 of the measured value, and 0.65 to 1.1 for eight in ten. About a quarter of those were measured as diffusivities, which we multiplied by our own heat capacities. For 19 oxide and nitride films the median was 0.8 too, but that range was 0.5 to 1.6, and it predicted the changes between one laboratory's films no better than assuming none. In–Zn and In–Ga–Zn oxides read 0.45 to 0.75, and no oxide of Hf or Zr could be checked. Other temperatures are nearly unchecked, and the cold values can be much lower still, as Si₃N₄'s was at 100 K.", "cautions": ["Some of these results are doubtful; see the notes after them."], "at_300_k_w_per_m_k": 0.683, "along_x_y_and_z_at_300_k_w_per_m_k": [0.7, 0.682, 0.667], "by_temperature_w_per_m_k": {"100 K": 0.392, "150 K": 0.513, "200 K": 0.592, "250 K": 0.646, "300 K": 0.683, "400 K": 0.729, "500 K": 0.756, "600 K": 0.772}, "notes_on_the_results": {"cautions": ["In this cell, some interpolated modes away from Γ are imaginary, and are left out."]}}, "dielectric_response": {"method": "Perturbation theory in r²SCAN+rVV10 by our DFT code, on a shifted 2×2×2 mesh, with the ions' part from the harmonic modes at Γ. One soft mode can dominate that part in a cell.", "known_error": "These weren't themselves checked against measurements. In 356 oxide cells both constants were a median 2% above those of a method in VASP, whose static constant erred by about 25% against measured oxides. That one was 1.6 to 1.8 times too high for five of nine films with much La or Zr, and only 0.4 to 0.6 of the four highest measured constants, those of Nb₂O₅, SrTa₂O₆, LaLuO₃ and a bismuth borate.", "electronic_dielectric_constant": 3.48, "static_dielectric_constant": 19.1, "mean_born_charges_e": {"Al": 2.67, "La": 4.04, "O": -2.17, "Si": 3.08}}, "run_times": ["r²SCAN+rVV10 relaxation, perturbation theory with a field and Allen–Feldman sums in our DFT code (97 atoms): 476 s on 16 vCPUs (AMD EPYC)."]}